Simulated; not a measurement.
{"material": "H-MoSTe (Te–Mo–S from the bottom) on WSe₂, antiparallel", "series": ["One layer on WSe₂, antiparallel, on a common lattice: the upper layer changes", "H-MoSTe (Te–Mo–S from the bottom) on one layer, antiparallel, on a common lattice: the lower layer changes"], "method": "Plane-wave PAW DFT in VASP, with static nuclei and a dipole correction, for a free-standing stack. It's relaxed in r²SCAN+rVV10 at 380 eV and 12×12 k-points, and again in each of rev-vdW-DF2, optB86b-vdW and LDA, on that method's own lattice. The layers are strained to one lattice, at which their tensions cancel, so there is no moiré. HSE06-D3(BJ) gives single points on the r²SCAN+rVV10 structures, at 350 eV and 9×9 k-points. The RPA is a single point on PBEsol's orbitals at the r²SCAN+rVV10 structures, at 350 eV and 6×6 k-points in a cell 22 Å high, extrapolated from a response of up to 150 eV, without its long-wave term. Levels are generalised Kohn–Sham ones, on the mesh and the lines of symmetry, or for HSE06 on its mesh and at the main method's edges and valleys. Spin–orbit coupling is left out unless it's named, and starts with spin were tried in r²SCAN+rVV10. Each layer's type of structure is assumed, and it may never have been made in that form. The whole upper layer is shifted along the cell's long diagonal, and at each shift only its mean place in the plane is held. Each stacking keeps its symmetry, which in the hollows is threefold. Barriers and stresses are read from a Fourier series through those energies and slopes. Real bilayers switch by moving their walls, so the barrier gives no coercive field. The FFT grids are set by hand, so that compared runs share them, and VASP warns wherever one is under its accurate size.", "definitions": "In the eclipsed stacking the facing anions lie over each other, and the hollow ones are a third and two thirds of the cell's long diagonal from it. A stacking's letters are its planes' sites from the bottom, with capitals for the anions and a space between layers. Two layers are parallel if the sites run the same way from the first plane of each to its second. The binding energy is against the layers alone on the same lattice, per area of one interface, and a spacing is between the facing planes of atoms. The potential's step is the electrostatic potential in the vacuum above less that below, and so is positive where the dipole points up. An electron's vacuum level is that much higher below than above. The polarisation is the dipole per area, which is ε₀ times the step. The moved electrons are those that cross the middle of a gap as the layers are put together.", "known_errors": ["Against measurements, r²SCAN+rVV10's mean absolute error, as a share of their mean, is 16% for the steps of BN's and four dichalcogenides' parallel stacks of 2 to 6 layers (chiefly Wang et al., arXiv:2108.07659, and Cao et al., arXiv:2407.20303; 14 values, mostly too low; 18% in changes between like cases, with 13 of 16 the right way; mark met); 2.8% for a BN bilayer's steps up to 1.7 GPa (arXiv:2609.30491; 5 values, mostly too high; 13% in changes between like cases, with 10 of 10 the right way; mark met); 6% for the splittings at K between the layers of WSe₂ (2 values; 36% in changes between like cases, with 1 of 1 the right way; mark met); 7% for bilayers' shear modes (10 values, mostly too low; 29% in changes between like cases, with 4 of 4 the right way; mark met); 6% for their breathing modes (7 values, mostly too low; 48% in changes between like cases, with 5 of 5 the right way; mark met); 51% for a shear wall's width in WS₂ (Weston et al., arXiv:1911.12664, who don't define it; 1 value, too high; mark missed); 0.3% for hexagonal layers' lattice constants, against their bulk crystals' (11 values, mostly too high; 2.2% in changes between like cases, with 53 of 53 the right way; mark met); 1.6% for the distances between layers' middles, against their bulk crystals' (13 values, mostly too high; 3.4% in changes between like cases, with 67 of 67 the right way; mark met). The marks are our own, and were set beforehand.", "Barriers and binding energies weren't checked against measurements. In an early sample of these bilayers, the bridge's energy differs from the RPA's by 6% (40 cases, and 30% at worst) in r²SCAN+rVV10, and by 77% (40 cases, mostly above, and 124% at worst) in HSE06-D3(BJ). Neither the RPA nor HSE06-D3(BJ) has its own spacings, on which that energy depends steeply.", "The LDA has no long-range dispersion. Its binding energies in an early sample of bilayers differ from r²SCAN+rVV10's by 34% (144 cases, mostly below, and 50% at worst).", "In an early sample, Quantum ESPRESSO differs from VASP by 7% (47 cases, mostly below, and at worst −9.9 against +1.9 mV) in the step, and 11% (56 cases, mostly below, and 18% at worst) in the bridge's energy. Each such percentage is the sum of the differences' sizes over the sum of the values'. A later case can differ by more than the sample's worst.", "A Janus layer's own step differs between the codes through Quantum ESPRESSO's potentials, which were made for PBE. In one MoSSe layer its step is 11% under VASP's with PseudoDojo's and 5% over with SG15's, while harder potentials move VASP's by under 2%.", "Band edges and gaps weren't checked against measurements. These methods' gaps, HSE06's included, are usually under a free layer's quasiparticle gap."], "layers_from_the_bottom": [{"layer": "WSe₂", "structure": "trigonal prismatic (H)", "r²SCAN+rVV10": {"own_lattice_constant_A": 3.303, "strain_percent": 0.66, "size_of_its_own_step_V": 0.0}}, {"layer": "H-MoSTe (Te–Mo–S from the bottom)", "structure": "trigonal prismatic (H)", "r²SCAN+rVV10": {"own_lattice_constant_A": 3.35, "strain_percent": -0.74, "size_of_its_own_step_V": 1.536}}], "symmetry": "The two hollow stackings aren't related by symmetry, so they can differ in energy, and their dipoles needn't be opposite.", "lattice_constant_A": {"r²SCAN+rVV10": 3.325, "rev-vdW-DF2": 3.319, "optB86b-vdW": 3.317, "LDA": 3.271}, "binding_energy_in_the_lower_hollow_meV_per_A2": {"r²SCAN+rVV10": 22.53, "LDA": 14.62}, "stackings": {"first hollow": {"sites": "AbA BaB", "spacing_A": {"r²SCAN+rVV10": 3.443, "rev-vdW-DF2": 3.327, "optB86b-vdW": 3.335, "LDA": 3.213}, "potential's_step_mV": {"r²SCAN+rVV10": -1459.6, "rev-vdW-DF2": -1373.2, "optB86b-vdW": -1381.8, "LDA": -1328.1, "HSE06-D3(BJ)": -1542.5}, "upward_force_left_on_the_upper_layer_eV_per_A_per_cell": {"HSE06-D3(BJ)": -0.187}, "electrons_moved_up_1e12_per_cm2": {"r²SCAN+rVV10": [-2.73]}, "shear_mode_of_rigid_layers_per_cm": {"r²SCAN+rVV10": 16.7, "optB86b-vdW": 18.2, "LDA": 20.9}, "breathing_mode_of_rigid_layers_per_cm": {"r²SCAN+rVV10": 27.2, "rev-vdW-DF2": 28.7, "optB86b-vdW": 28.3, "LDA": 29.8}, "gap_eV": {"r²SCAN+rVV10": 0.895, "rev-vdW-DF2": 0.915, "rev-vdW-DF2 with spin–orbit coupling": 0.824, "optB86b-vdW": 0.923, "LDA": 0.931, "HSE06": 1.242}, "valence_and_conduction_edges_against_the_vacuum_above_eV": {"r²SCAN+rVV10": [-6.125, -5.23], "rev-vdW-DF2": [-6.16, -5.245], "rev-vdW-DF2 with spin–orbit coupling": [-6.145, -5.321], "optB86b-vdW": [-6.118, -5.194], "LDA": [-6.17, -5.239], "HSE06": [-6.37, -5.127]}, "their_places": {"r²SCAN+rVV10": ["Γ, with 2% and 98% on the layers from the bottom", "K, with 100% and 0% on the layers from the bottom"], "rev-vdW-DF2 with spin–orbit coupling": ["0.06 of the way from Γ to K, with 2% and 98% on the layers from the bottom", "0.56 of the way from Γ to K, with 62% and 38% on the layers from the bottom"], "HSE06": ["Γ, with 2% and 98% on the layers from the bottom", "K, with 100% and 0% on the layers from the bottom"]}}, "second hollow": {"sites": "AbA CbC", "energy_over_the_first_hollow_meV_per_cell": {"r²SCAN+rVV10": 31.88, "LDA": 51.94, "HSE06-D3(BJ)": 60.24, "RPA@PBEsol": 31.91}, "spacing_A": {"r²SCAN+rVV10": 3.632, "rev-vdW-DF2": 3.539, "optB86b-vdW": 3.55, "LDA": 3.513}, "potential's_step_mV": {"r²SCAN+rVV10": -1433.4, "rev-vdW-DF2": -1343.0, "optB86b-vdW": -1352.9, "LDA": -1298.4, "HSE06-D3(BJ)": -1520.4}, "upward_force_left_on_the_upper_layer_eV_per_A_per_cell": {"HSE06-D3(BJ)": -0.16}, "electrons_moved_up_1e12_per_cm2": {"r²SCAN+rVV10": [-3.35]}, "shear_mode_of_rigid_layers_per_cm": {"r²SCAN+rVV10": 8.3, "optB86b-vdW": 8.2, "LDA": 6.4}, "breathing_mode_of_rigid_layers_per_cm": {"r²SCAN+rVV10": 24.1, "rev-vdW-DF2": 24.7, "optB86b-vdW": 24.5, "LDA": 22.4}, "gap_eV": {"r²SCAN+rVV10": 0.926, "rev-vdW-DF2": 1.001, "rev-vdW-DF2 with spin–orbit coupling": 0.917, "optB86b-vdW": 1.009, "LDA": 1.033, "HSE06": 1.271}, "valence_and_conduction_edges_against_the_vacuum_above_eV": {"r²SCAN+rVV10": [-6.132, -5.206], "rev-vdW-DF2": [-6.169, -5.168], "rev-vdW-DF2 with spin–orbit coupling": [-6.153, -5.237], "optB86b-vdW": [-6.127, -5.117], "LDA": [-6.185, -5.152], "HSE06": [-6.378, -5.107]}, "their_places": {"r²SCAN+rVV10": ["Γ, with 1% and 99% on the layers from the bottom", "K, with 100% and 0% on the layers from the bottom"], "rev-vdW-DF2 with spin–orbit coupling": ["0.06 of the way from Γ to K, with 2% and 98% on the layers from the bottom", "0.56 of the way from Γ to K, with 64% and 36% on the layers from the bottom"], "HSE06": ["Γ, with 1% and 99% on the layers from the bottom", "K, with 100% and 0% on the layers from the bottom"]}}, "bridge": {"sites": "midway between the hollows", "energy_over_the_first_hollow_meV_per_cell": {"r²SCAN+rVV10": 28.04, "LDA": 41.82, "HSE06-D3(BJ)": 55.18, "RPA@PBEsol": 27.89}, "spacing_A": {"r²SCAN+rVV10": 3.622, "LDA": 3.463}, "potential's_step_mV": {"r²SCAN+rVV10": -1451.2, "LDA": -1319.7, "HSE06-D3(BJ)": -1535.2}, "upward_force_left_on_the_upper_layer_eV_per_A_per_cell": {"HSE06-D3(BJ)": -0.162}}, "eclipsed": {"sites": "AbA AcA", "energy_over_the_first_hollow_meV_per_cell": {"r²SCAN+rVV10": 74.29, "LDA": 81.38, "HSE06-D3(BJ)": 150.53}, "spacing_A": {"r²SCAN+rVV10": 4.028, "rev-vdW-DF2": 3.931, "optB86b-vdW": 3.936, "LDA": 3.938}, "potential's_step_mV": {"r²SCAN+rVV10": -1479.1, "rev-vdW-DF2": -1397.0, "optB86b-vdW": -1406.0, "LDA": -1365.4, "HSE06-D3(BJ)": -1561.3}, "upward_force_left_on_the_upper_layer_eV_per_A_per_cell": {"HSE06-D3(BJ)": -0.134}}}, "sliding_between_the_hollows": {"change_in_the_step_from_the_first_to_the_second_mV": {"r²SCAN+rVV10": 26.1, "rev-vdW-DF2": 30.3, "optB86b-vdW": 28.9, "LDA": 29.8, "HSE06-D3(BJ)": 22.0}, "half_the_change_in_polarisation_pC_per_m": {"r²SCAN+rVV10": 0.116, "rev-vdW-DF2": 0.134, "optB86b-vdW": 0.128, "LDA": 0.132, "HSE06-D3(BJ)": 0.098}, "methods_agree_on_that_change's_sign": "yes", "methods_agree_on_the_lower_hollow": "yes", "barrier_from_the_lower_hollow_meV_per_cell": {"r²SCAN+rVV10": 33.19, "LDA": 52.31}, "barrier_from_the_lower_hollow_meV_per_A2": {"r²SCAN+rVV10": 3.467, "LDA": 5.643}, "barrier_from_the_higher_hollow_meV_per_cell": {"r²SCAN+rVV10": 1.31, "LDA": 0.36}, "largest_shear_stress_out_of_the_lower_hollow_MPa": {"r²SCAN+rVV10": 653.0, "LDA": 1028.0}}, "r²SCAN+rVV10_along_the_long_diagonal": {"shift_from_the_eclipsed_stacking_A": [0.0, 0.96, 1.92, 2.4, 2.88, 3.359, 3.839, 4.799], "energy_meV_per_cell": [74.29, 48.01, 0.0, 12.18, 28.04, 33.19, 31.88, 54.12], "spacing_A": [4.028, 3.787, 3.443, 3.519, 3.622, 3.65, 3.632, 3.837], "potential's_step_mV": [-1479.1, -1466.8, -1459.6, -1457.3, -1451.2, -1440.2, -1433.4, -1461.4]}, "second_code": {"method": "rev-vdW-DF2 in Quantum ESPRESSO, with PseudoDojo's norm-conserving potentials at 90 Ry, on VASP's structures", "bridge's_energy_over_the_first_hollow_meV_per_cell": {"Quantum ESPRESSO": 27.98}, "first_hollow's_step_mV": {"VASP": -1373.2, "Quantum ESPRESSO": -1337.1}}, "r²SCAN+rVV10_structure_in_the_first_hollow": {"cell_A": [[2.8795, -1.6625, 0.0], [2.8795, 1.6625, 0.0], [0.0, 0.0, 24.0]], "fractional_positions": {"Se": "0.0000 0.0000 0.2886; 0.0000 0.0000 0.4269", "W": "0.3333 0.3333 0.3577", "Te": "0.3333 0.3333 0.5704", "Mo": "0.0000 0.0000 0.6497", "S": "0.3333 0.3333 0.7114"}}, "run_times": ["rev-vdW-DF2 single point in Quantum ESPRESSO, 3 runs (6 atoms): 320 to 453 s each on 16 vCPUs (AMD EPYC, Intel Xeon)."]}